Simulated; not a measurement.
{"formula": "C17H17NO4Zn", "space_group": "C2", "property": "point defect", "of": {"defect": "C vacancy", "site": ["C", "4c", 0.0239, 0.7485, 0.279]}, "method": {"name": "HSE06 supercell at one k-point, with the atoms held where r²SCAN+rVV10 left them after a search in PBEsol, and corrected for its size", "program": "VASP 6.6.1, with our DFT code for the band gap and the permittivities, and pydefect 0.10.1 for the correction"}, "notes": ["Only the nearest neighbours are listed, so longer bonds may be left out.", "The remaining notes are on the crystal's structure and ground state.", "The gap in r²SCAN+rVV10 is typically 20 to 30% too narrow, by our tests."], "caution": "Some of these results are doubtful; see the notes after them.", "structure": {"cell": {"a": 32.761, "b": 6.404, "c": 7.316, "beta": 90.54}, "sites": [["N", "4c", 0.1713, -0.0063, 0.1531], ["H", "4c", -0.0089, 0.7253, 0.2815], ["H", "4c", 0.0201, 0.0431, 0.1388], ["H", "4c", 0.0181, 0.3895, 0.7997], ["H", "4c", 0.0361, 0.064, 0.634], ["H", "4c", 0.038, 0.46, 0.4181], ["H", "4c", 0.072, 0.5922, 0.9595], ["H", "4c", 0.0937, 0.0997, 0.1354], ["H", "4c", 0.1065, 0.9314, 0.6452], ["H", "4c", 0.1123, 0.515, 0.4131], ["H", "4c", 0.1435, 0.4611, 0.9633], ["H", "4c", 0.1456, 0.813, 0.9369], ["H", "4c", 0.1568, 0.1338, 0.1605], ["H", "4c", 0.1623, 0.9002, 0.422], ["H", "4c", 0.17, 0.6964, 0.2669], ["H", "4c", 0.1818, 0.0299, 0.695], ["H", "4c", 0.1941, 0.2114, 0.8677], ["H", "4c", 0.2026, 0.5557, 0.514], ["Zn", "4c", 0.2328, 0.0557, 0.2352], ["C", "4c", 0.0239, 0.7485, 0.279], ["C", "4c", 0.0401, 0.927, 0.1997], ["C", "4c", 0.0494, 0.3346, 0.7994], ["C", "4c", 0.0501, 0.6005, 0.3557], ["C", "4c", 0.0593, 0.1509, 0.7083], ["C", "4c", 0.0821, 0.9585, 0.198], ["C", "4c", 0.0796, 0.4479, 0.8897], ["C", "4c", 0.0921, 0.6313, 0.3529], ["C", "4c", 0.0992, 0.0775, 0.7128], ["C", "4c", 0.1085, 0.8112, 0.2742], ["C", "4c", 0.1196, 0.3744, 0.8926], ["C", "4c", 0.1297, 0.187, 0.8067], ["C", "4c", 0.1541, 0.8453, 0.2847], ["C", "4c", 0.1716, 0.0945, 0.8252], ["C", "4c", 0.1718, 0.9145, 0.9654], ["C", "4c", 0.2106, 0.7873, 0.9394], ["C", "4c", 0.2212, 0.4267, 0.4618], ["O", "4c", 0.207, 0.3258, 0.3283], ["O", "4c", 0.2103, 0.6599, 0.8086], ["O", "4c", 0.2409, 0.8207, 0.0415], ["O", "4c", 0.2451, 0.8898, 0.4597]], "relaxed_in": "r²SCAN+rVV10", "starting_structure": "a measured one from the Crystallography Open Database"}, "values": {"host_band_gap_eV": 5.15, "stable_charges": [0], "transition_levels": []}, "ground_state": {"method": "r²SCAN+rVV10", "program": "our DFT code", "energy_above_hull_meV_per_atom": 150, "magnetic_order": "none"}, "notes_on_the_results": {"notes": ["Charges from +2 to −2 were calculated, in a supercell of 160 atoms whose images lie 9.7 Å apart. There, at one mean-value k-point, away from Γ, VASP relaxed ten defect structures with PBEsol, and then, with r²SCAN+rVV10, the best at each charge that the defect held. A relaxation stops, often at its first step in the second functional, once it is predicted to gain under 4 meV more in the first or 8 meV in the second, and that gain is counted. One that runs out of steps may have up to 50 meV left. The size correction (after Kumagai and Oba) uses a static permittivity of 3.2 to 3.5 by axis. Of two sites it is on the one that is lowest at a charge of 0, by 2.54 eV in PBEsol. Its other charges were started only there, and on another site its levels may differ. Of the 17 sites that C has, only three were calculated.", "VASP then ran HSE06 on two of the defect's structures and on the perfect cell, with the atoms held. Those are the states that were stable in r²SCAN or might become so, and the hybrid hasn't tested any other charge. The valence-band top is the perfect cell's highest level, moved by r²SCAN's step from its k-point to the true top, and the gap of 5.1 eV is HSE06's by our DFT code.", "The defect is neutral at every Fermi level, with no level found in the gap. No positive state was found to be stable in the gap. No negative state was found to be stable in the gap (though the crossing (0/−1) lies only 0.33 eV inside the conduction band).", "Counting from the valence-band top, the study from r²SCAN+rVV10's energies, in the same gap, has no level in the gap.", "At a charge of 0, one H atom nearby moves 2.0 Å, into the empty site, and then has 1 C at 1.10 Å, while 2 other H atoms move 1.2 Å, and 3 atoms have between them formed 1 C–H bond of 1.10 Å and 1 C–C bond of 1.50 Å.", "It didn't settle on every site, so a lower one may have been missed.", "HSE06 often makes so wide a gap too narrow, by a few tenths of an eV or, in the widest, by over 2 eV, so levels may lie further from one edge or both than is given, and one just inside the true gap may be missed.", "The remaining notes are on the crystal's structure and ground state.", "Its volume ends 6% smaller than in the measured structure from which it began. The calculation leaves out thermal and zero-point expansion."], "on_the_method": {"known_error": "This sort of defect wasn't checked systematically, but donors' levels deeper than 0.1 eV were 0.3 eV from measured ones on average, and anion vacancies' 0.5 eV."}}, "run_times": {"this_property": ["Our DFT code, r²SCAN single point, 2 runs (80 atoms): 13 s (20 k-points) and 25 s (60 k-points) on 16 vCPUs (AMD EPYC).", "Our DFT code, r²SCAN single point with band energies, 3 runs (80 atoms): from 18 s (20 k-points, bands at 10 k-points) to 29 s (20 k-points, bands at 37 k-points) on 16 vCPUs, summing to 71 s.", "Our DFT code, HSE06 single point with band energies (80 atoms, 9 k-points, bands at 2 k-points): 5.7 min on 16 vCPUs (Intel Xeon).", "Our DFT code, r²SCAN DFPT Γ-point phonons, permittivity and Born charges with their ground state (80 atoms, 20 k-points, further k-points of its own for the field's response): 20 min on 16 vCPUs (Intel Xeon).", "pydefect, finite-size charge corrections, 10 runs: 2 to 3 s each on 4 vCPUs, summing to 25 s.", "Its runs, timed or not, include those on the perfect crystal, and the semilocal search for the defect's structures."]}}